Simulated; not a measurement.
{"about": "The threshold displacement energy is the least kinetic energy that one atom of a crystal has to be given for a defect to be left behind. It decides which ions and electrons damage the crystal in plasma etching, ion implantation and electron microscopy, and it depends strongly on the direction of the kick.", "case": "Se, bonded to 3 W, in WSe2 (2H structure), kicked in one direction (random direction 2, along [−0.18 −0.82 1 0.12], 50° from pointing at a bonded neighbour)", "series": ["Displacing Se, bonded to 3 W, in WSe2 (2H structure), as the kick's direction (indexed in hexagonal axes) changes", "Displacing an atom X, bonded to 3 A, in crystals AX2 of the 2H structure, with the kick's direction fixed (random direction 2, along [−0.18 −0.82 1 0.12], 50° from pointing at a bonded neighbour), as the crystal changes"], "method": "Born–Oppenheimer molecular dynamics in r²SCAN, in VASP (plane waves to 300 eV, the PAW files W_sv, Se, the Γ point alone, no spin, and Gaussian smearing of 0.1 eV), in a cell of 150 atoms at the lattice constants of r²SCAN+rVV10. One atom of the relaxed crystal is given the kick, and our own velocity Verlet integrator moves the atoms on VASP's forces. Friction on the half of the atoms that lie farthest from the kick stands in for the rest of the crystal. A trajectory ends once every atom is back on a site of its own element, though not necessarily its first one, or once the damage has stopped changing. What is left is then relaxed, and counts as damage if an atom is still out of place and the cell lies over 0.5 eV above the perfect one. The kick is raised in strides of 20%, or more while no atom gets far, and the first stride that leaves damage is halved. Where an atom first went over 1.8 bonds and came back, at under two thirds of the threshold, the kicks 9.5% on either side are tried too. This is the bulk crystal, in which the next layer stops an atom that would leave a monolayer.", "limits": "The nuclei are classical and start at rest, with no thermal or zero-point motion, which would blur the threshold. The electrons stay in their lowest state without spin, so excited states and doping play no part. The cell as a whole is neutral, though a vacancy and an interstitial in it can take opposite charges. Damage counts as lasting if it's still there at the end, however small the barrier to its healing, so much of it may not survive at room temperature. A stronger kick doesn't always leave more damage, and a narrow window of damage can be missed between the kicks that were tried, or below them.", "tests_of_the_method": "The cell's size, the friction and the rules for ending a trajectory were tested without DFT, on 180 thresholds in eight classical models of Si, diamond, SiC, GaN, CdTe, quartz and MgO, against longer runs in cells of about 4,000 atoms with no friction, and with the damage relaxed in both. Of the thresholds for any damage, 60% were the same and 86% within 20%, but 8% differed by over a factor of 1.5, and those for a vacancy and an interstitial did about as well. In the same models a search in steps of 9.5% found a lower window of damage in a tenth of the cases, a median 30% lower. The PAW files' errors at short range are from two free atoms' energy in r²SCAN, in VASP at 400 eV, less that with all electrons, in PySCF. Of 24 relaxed vacancy–interstitial pairs that were drawn at random (in Al2O3, AlN, GaAs, Ge, MgO, Si3N4, SiC, SiGe, SiO2), and run for 0.5 ps at about 250 K, 24 lasted. ", "lab_check": "In crystals of this sort these thresholds haven't been checked against measurements. In oxides, the same method's least thresholds for O came out 60% and 72% under two measured ones.", "crystal_in_r²SCAN": {"name": "WSe2 (2H structure)", "axes_in_which_directions_are_indexed_Å": {"a": [3.305, 0.0, 0.0], "b": [-1.653, 2.863, 0.0], "c": [0.0, 0.0, 13.18]}, "volume_per_atom_Å³": 20.78, "masses_Da": {"W": 183.84, "Se": 78.97}, "shortest_distance_between_the_supercell's_images_Å": 15.8, "the_struck_atom's_bonds_Å": {"W": [2.53, 2.53, 2.53]}, "note": "The cell, and so its axes and volume, are r²SCAN+rVV10's.", "the_struck_atom's_Bader_charge": -0.55, "mean_Bader_charges": {"W": 1.09, "Se": -0.55}}, "direction": {"name": "random direction 2, along [−0.18 −0.82 1 0.12], 50° from pointing at a bonded neighbour", "unit_vector": [-0.157, -0.947, 0.28], "atoms_near_its_line": [{"element": "W", "ahead_Å": 1.11, "aside_Å": 2.28}, {"element": "W", "ahead_Å": 1.63, "aside_Å": 1.94}, {"element": "Se", "ahead_Å": 2.45, "aside_Å": 2.22}, {"element": "Se", "ahead_Å": 2.97, "aside_Å": 1.45}, {"element": "W", "ahead_Å": 4.08, "aside_Å": 0.83}]}, "threshold_displacement_energy_in_r²SCAN": {"for_any_lasting_damage": {"eV": 49.1, "between_eV": [46.9, 51.4]}, "for_a_vacancy_and_an_interstitial": {"eV": 49.1, "between_eV": [46.9, 51.4]}, "about": "Each is the middle of the two kicks that it lies between. The second needs an empty site: one that is left over when as many sites as possible are each given an atom of their own, within 0.8 of their shortest bond, or 0.65 for an atom of another element that has a nearer site. The second is usually sought up to three times the first, or 153 eV. The first also counts switched bonds and swapped atoms, if they cost over 0.5 eV. Either counts damage among any of the crystal's elements, and not only the struck one."}, "kicks_tried_in_r²SCAN": [{"kick_eV": 6.91, "outcome": "no damage: the crystal healed", "farthest_move_of_the_struck_atom_Å": 1.2, "most_kinetic_energy_of_another_atom_eV": 1.0, "fs": 168, "steps": 34, "drift_in_energy_as_percent_of_the_kick": 0.2}, {"kick_eV": 9.95, "outcome": "no damage: the crystal healed", "farthest_move_of_the_struck_atom_Å": 1.52, "most_kinetic_energy_of_another_atom_eV": 1.1, "fs": 186, "steps": 40, "drift_in_energy_as_percent_of_the_kick": 0.4}, {"kick_eV": 14.3, "outcome": "no damage: the crystal healed", "farthest_move_of_the_struck_atom_Å": 2.02, "most_kinetic_energy_of_another_atom_eV": 1.7, "fs": 307, "steps": 64, "drift_in_energy_as_percent_of_the_kick": -0.6}, {"kick_eV": 17.2, "outcome": "no damage: the crystal healed", "farthest_move_of_the_struck_atom_Å": 2.34, "most_kinetic_energy_of_another_atom_eV": 2.4, "fs": 436, "steps": 82, "drift_in_energy_as_percent_of_the_kick": -0.9}, {"kick_eV": 20.6, "outcome": "no damage: the crystal healed", "farthest_move_of_the_struck_atom_Å": 2.61, "most_kinetic_energy_of_another_atom_eV": 3.4, "fs": 468, "steps": 97, "drift_in_energy_as_percent_of_the_kick": -1.0}, {"kick_eV": 24.8, "outcome": "no damage: the crystal healed", "farthest_move_of_the_struck_atom_Å": 2.81, "most_kinetic_energy_of_another_atom_eV": 4.5, "fs": 473, "steps": 104, "drift_in_energy_as_percent_of_the_kick": -0.6}, {"kick_eV": 29.7, "outcome": "no damage: the crystal healed", "farthest_move_of_the_struck_atom_Å": 2.99, "most_kinetic_energy_of_another_atom_eV": 5.7, "fs": 498, "steps": 112, "drift_in_energy_as_percent_of_the_kick": -0.6}, {"kick_eV": 35.7, "outcome": "no damage: the crystal healed", "farthest_move_of_the_struck_atom_Å": 3.18, "most_kinetic_energy_of_another_atom_eV": 7.0, "fs": 579, "steps": 139, "drift_in_energy_as_percent_of_the_kick": -0.7}, {"kick_eV": 42.8, "outcome": "no damage: the crystal healed", "farthest_move_of_the_struck_atom_Å": 3.29, "most_kinetic_energy_of_another_atom_eV": 9.9, "fs": 521, "steps": 131, "drift_in_energy_as_percent_of_the_kick": -0.5}, {"kick_eV": 46.9, "outcome": "no damage: the crystal healed", "farthest_move_of_the_struck_atom_Å": 3.34, "most_kinetic_energy_of_another_atom_eV": 12.4, "fs": 721, "steps": 171, "drift_in_energy_as_percent_of_the_kick": -0.8}, {"kick_eV": 51.4, "outcome": "damage (empty sites: 1 Se; atoms between sites or sharing one: 1 Se)", "farthest_move_of_the_struck_atom_Å": 3.65, "most_kinetic_energy_of_another_atom_eV": 15.1, "stored_energy_eV": 6.88, "fs": 2214, "steps": 381, "drift_in_energy_as_percent_of_the_kick": -2.2}], "course_of_the_weakest_damaging_kick_in_r²SCAN": {"kick_eV": 51.4, "columns": ["fs", "the struck atom's distance from its site, Å", "its kinetic energy, eV", "the cell's potential energy, eV"], "rows": [[6.07, 0.67, 48.48, 2.91], [8.15, 0.9, 46.3, 5.06], [12.47, 1.34, 41.33, 9.79], [18.24, 1.9, 34.75, 15.24], [27.93, 2.65, 14.97, 26.58], [41.49, 2.97, 6.8, 15.35], [61.3, 3.08, 6.59, 20.4], [91.77, 3.37, 3.14, 30.03], [139.07, 3.09, 0.51, 36.96], [205.62, 2.14, 3.81, 34.75], [311.57, 1.67, 1.44, 33.93], [463.52, 0.26, 3.14, 28.41], [695.27, 2.4, 0.39, 27.58], [1040.04, 3.22, 1.62, 21.53], [1558.69, 3.22, 0.02, 16.72]], "highest_potential_energy": {"eV": 38.8, "as_percent_of_the_kick": 75, "fs": 246.8, "the_struck_atom's_distance_from_its_site_Å": 1.92}, "most_kinetic_energy_of_another_atom": {"element": "W", "eV": 15.12, "fs": 41.5}, "closest_approaches_Å": {"Se–Se": 1.76, "Se–W": 1.65, "W–W": 2.25}, "error_of_the_PAW_files_for_two_free_atoms_that_close_as_percent_of_the_kick": {"Se–Se": 0.2, "Se–W": -0.6, "W–W": 0.2}}, "what_it_leaves_in_r²SCAN": {"kick_eV": 51.4, "the_struck_atom_ends": "on another site of its own element, 3.2 Å from its start", "empty_sites": [{"element": "Se", "from_the_struck_atom's_site_Å": 0.0}], "atoms_out_of_place": 1, "those_atoms": [{"atom": "another Se (number 86)", "moved_Å": 3.79, "nearest_site": "Se", "from_that_site_Å": 1.88, "from_the_nearest_empty_site_or_its_periodic_image_Å": 6.86, "neighbours_Å": [["Se", 2.31], ["Se", 2.32]]}], "atoms_that_took_a_like_atom's_site": 1, "stored_energy_eV": 6.88, "stored_as_percent_of_the_kick": 13}, "energies_by_method": {"about": "Single points in VASP, without spin, on the r²SCAN structures from the kick of 51.4 eV, each less the perfect cell's energy in the same method. They show how far the methods agree on the energies behind the threshold, and aren't thresholds themselves.", "potential_energy_of_its_highest_frame": {"r²SCAN": {"eV": 38.8}, "PBEsol": {"eV": 35.99, "percent_over_r²SCAN": -7.2}, "RPBE": {"eV": 38.1, "percent_over_r²SCAN": -1.8}, "HSE06": {"eV": 39.27, "percent_over_r²SCAN": 1.2}, "with_other_settings": {"r²SCAN on four k-points": {"eV": 38.73, "percent_over_r²SCAN": -0.2}, "r²SCAN at 500 eV, with the PAW files W_sv_GW, Se_GW": {"eV": 38.74, "percent_over_r²SCAN": -0.2}}, "the_methods_agree_on_its_sign": true}, "energy_stored_in_the_relaxed_damage": {"r²SCAN": {"eV": 6.88}, "PBEsol": {"eV": 6.29, "percent_over_r²SCAN": -8.6}, "RPBE": {"eV": 6.7, "percent_over_r²SCAN": -2.6}, "HSE06": {"eV": 6.91, "percent_over_r²SCAN": 0.5}, "with_other_settings": {"r²SCAN on four k-points": {"eV": 6.88, "percent_over_r²SCAN": 0.1}, "r²SCAN at 500 eV, with the PAW files W_sv_GW, Se_GW": {"eV": 6.86, "percent_over_r²SCAN": -0.3}}, "the_methods_agree_on_its_sign": true}, "spin": "In r²SCAN, a start from parallel moments on the atoms around the damage finds no lower state with spin."}, "projectiles_from_r²SCAN's_threshold_for_any_damage": {"about": "The least energy with which each could hand a free atom of this element 49.1 eV, in one head-on collision. These aren't a real ion's thresholds: it loses energy on its way in and pushes on several atoms at once, but in a compound can hand on more by way of another element's atom.", "ions_eV": {"H": 986.0, "He": 267.0, "B": 116.0, "F": 78.5, "Ar": 55.0, "As": 49.1, "Xe": 52.3}, "electron_keV": 927.0}, "structures": {"about": "Lengths are in Å, positions are Cartesian, and atoms are counted from 0.", "primitive_cell": {"symbols": ["W", "W", "Se", "Se", "Se", "Se"], "cell": [[3.3054, 0.0, 0.0], [-1.6527, 2.8625, 0.0], [0.0, 0.0, 13.1797]], "positions": [[0.0, 1.9084, 3.2949], [1.6527, 0.9542, 9.8848], [0.0, 1.9084, 8.2177], [1.6527, 0.9542, 4.962], [1.6527, 0.9542, 1.6278], [0.0, 1.9084, 11.5519]]}, "struck_atom_of_the_primitive_cell": 2, "supercell_in_primitive_vectors": [[3, 2, -1], [2, 3, 1], [5, 0, 0]], "struck_atom_of_the_supercell": {"number": 2, "starts_at": [0.0, 1.908, 8.22]}, "supercell_after_the_kick_of_51.4_eV": {"symbols": ["W", "W", "Se", "Se", "Se", "Se", "W", "W", "Se", "Se", "Se", "Se", "W", "W", "Se", "Se", "Se", "Se", "W", "W", "Se", "Se", "Se", "Se", "W", "W", "Se", "Se", "Se", "Se", "W", "W", "Se", "Se", "Se", "Se", "W", "W", "Se", "Se", "Se", "Se", "W", "W", "Se", "Se", "Se", "Se", "W", "W", "Se", "Se", "Se", "Se", "W", "W", "Se", "Se", "Se", "Se", "W", "W", "Se", "Se", "Se", "Se", "W", "W", "Se", "Se", "Se", "Se", "W", "W", "Se", "Se", "Se", "Se", "W", "W", "Se", "Se", "Se", "Se", "W", "W", "Se", "Se", "Se", "Se", "W", "W", "Se", "Se", "Se", "Se", "W", "W", "Se", "Se", "Se", "Se", "W", "W", "Se", "Se", "Se", "Se", "W", "W", "Se", "Se", "Se", "Se", "W", "W", "Se", "Se", "Se", "Se", "W", "W", "Se", "Se", "Se", "Se", "W", "W", "Se", "Se", "Se", "Se", "W", "W", "Se", "Se", "Se", "Se", "W", "W", "Se", "Se", "Se", "Se", "W", "W", "Se", "Se", "Se", "Se"], "cell": [[6.6108, 5.7251, -13.1797], [1.6527, 8.5876, 13.1797], [16.5269, 0.0, 0.0]], "positions": [[-0.01, 1.92, 3.27], [1.57, 1.01, 9.99], [-1.59, -0.91, 8.38], [1.63, 0.95, 4.94], [1.65, 0.99, 1.61], [0.04, 1.92, 11.74], [3.29, 1.92, 3.29], [4.96, 0.94, 9.88], [3.21, 1.9, 8.27], [4.95, 0.96, 4.96], [4.95, 0.96, 1.63], [3.32, 1.87, 11.58], [1.64, 4.78, 3.28], [3.29, 3.79, 9.93], [1.63, 4.69, 8.28], [3.31, 3.84, 4.95], [3.28, 3.81, 1.62], [1.64, 4.74, 11.59], [6.6, 1.91, 3.29], [8.29, 0.95, 9.89], [6.62, 1.91, 8.23], [8.26, 0.95, 4.94], [8.25, 0.97, 1.62], [6.62, 1.88, 11.56], [4.94, 4.78, 3.25], [6.63, 3.8, 9.92], [4.96, 4.79, 8.29], [6.6, 3.85, 4.93], [6.6, 3.8, 1.61], [4.97, 4.71, 11.6], [3.3, 7.65, 3.18], [4.98, 6.67, 10.01], [3.35, 7.65, 8.33], [4.97, 6.73, 4.86], [4.9, 6.63, 1.51], [3.29, 7.55, 11.68], [9.91, 1.92, 3.27], [11.61, 0.95, 9.94], [9.97, 1.9, 8.24], [11.57, 0.93, 4.91], [11.55, 1.01, 1.57], [9.93, 1.9, 11.57], [8.27, 4.78, 3.25], [9.95, 3.8, 9.91], [8.28, 4.79, 8.28], [9.9, 3.83, 4.94], [9.92, 3.81, 1.61], [8.29, 4.71, 11.61], [6.61, 7.55, 3.09], [8.29, 6.65, 10.01], [6.65, 7.67, 8.41], [8.23, 6.71, 4.86], [8.32, 6.63, 1.52], [6.64, 7.55, 11.73], [4.88, 10.54, 3.03], [6.7, 9.51, 10.17], [4.97, 10.52, 8.71], [6.63, 9.54, 4.49], [6.63, 9.54, 1.44], [4.95, 10.51, 11.75], [13.21, 1.92, 3.26], [15.02, 1.01, 10.02], [13.36, 1.88, 8.3], [14.86, 0.92, 4.9], [14.87, 1.01, 1.58], [13.27, 1.9, 11.6], [11.56, 4.77, 3.28], [13.28, 3.79, 9.93], [11.62, 4.75, 8.26], [13.21, 3.81, 4.95], [13.22, 3.84, 1.62], [11.61, 4.75, 11.58], [9.91, 7.64, 3.21], [11.61, 6.66, 9.92], [9.91, 7.64, 8.32], [11.54, 6.7, 4.92], [11.59, 6.67, 1.6], [9.98, 7.61, 11.63], [8.34, 10.55, 3.08], [9.96, 9.55, 10.01], [8.26, 10.49, 8.42], [9.87, 9.56, 4.86], [9.99, 9.53, 1.51], [8.36, 10.52, 11.74], [6.6, 13.36, 3.17], [8.29, 12.43, 10.04], [5.79, 10.03, 6.6], [8.23, 12.38, 4.85], [8.28, 12.48, 1.5], [6.67, 13.44, 11.72], [14.86, 4.78, 3.3], [16.55, 3.68, 9.98], [14.95, 4.67, 8.27], [16.52, 3.82, 4.95], [16.51, 3.83, 1.62], [14.93, 4.76, 11.58], [13.22, 7.64, 3.28], [14.91, 6.65, 9.9], [13.24, 7.61, 8.24], [14.87, 6.69, 4.95], [14.86, 6.67, 1.62], [13.27, 7.62, 11.56], [11.57, 10.49, 3.25], [13.24, 9.53, 9.9], [11.55, 10.49, 8.27], [13.21, 9.56, 4.94], [13.23, 9.54, 1.6], [11.64, 10.51, 11.6], [9.9, 13.37, 3.24], [11.59, 12.41, 9.92], [9.85, 13.41, 8.32], [11.54, 12.4, 4.92], [11.58, 12.42, 1.61], [9.98, 13.4, 11.62], [16.51, 7.64, 3.27], [18.2, 6.65, 9.94], [16.57, 7.62, 8.25], [18.2, 6.72, 4.91], [18.14, 6.66, 1.59], [16.53, 7.62, 11.57], [14.86, 10.5, 3.27], [16.54, 9.54, 9.92], [14.9, 10.48, 8.24], [16.55, 9.56, 4.91], [16.47, 9.53, 1.57], [14.88, 10.5, 11.56], [13.21, 13.37, 3.29], [14.89, 12.4, 9.89], [13.22, 13.35, 8.22], [14.88, 12.41, 4.94], [14.85, 12.41, 1.61], [13.25, 13.37, 11.56], [18.15, 10.5, 3.18], [19.77, 9.49, 10.09], [18.25, 10.48, 8.32], [19.84, 9.59, 4.78], [19.75, 9.52, 1.46], [18.12, 10.51, 11.66], [16.51, 13.37, 3.26], [18.21, 12.4, 9.96], [16.58, 13.34, 8.25], [18.2, 12.4, 4.87], [18.13, 12.43, 1.55], [16.52, 13.37, 11.56], [19.82, 13.39, 3.17], [21.52, 12.51, 10.11], [19.9, 13.33, 8.32], [21.46, 12.38, 4.78], [21.46, 12.49, 1.45], [19.8, 13.41, 11.67]]}}, "run_times": ["r²SCAN+rVV10 relaxation of the crystal's own cell in VASP (6 atoms): 767 s on 16 vCPUs (AMD EPYC).", "r²SCAN relaxation in VASP (150 atoms): 704 s on 32 vCPUs (AMD EPYC).", "a leg of a r²SCAN trajectory in VASP, 16 runs (150 atoms): 874 to 7,326 s each on 32 vCPUs (AMD EPYC, Intel Xeon).", "r²SCAN relaxation after a trajectory, in VASP (150 atoms): 496 s on 32 vCPUs (AMD EPYC).", "single points in VASP (r²SCAN, PBEsol, RPBE), 3 runs (150 atoms): 276 to 432 s each on 32 vCPUs (AMD EPYC, Intel Xeon).", "single point in VASP (r²SCAN), 7 runs (150 atoms): 422 to 1,145 s each on 32 vCPUs (AMD EPYC, Intel Xeon).", "single points in VASP (r²SCAN, HSE06), 3 runs (150 atoms): 3,413 to 4,416 s each on 32 vCPUs (AMD EPYC, Intel Xeon).", "r²SCAN single point in VASP, with Bader's charges by critic2 (150 atoms): 245 s on 32 vCPUs (AMD EPYC)."]}